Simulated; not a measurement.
{"formula": "TaNi2Al5", "space_group": "I4/mmm", "property": "relaxed structure and formation energy", "method": {"name": "r²SCAN", "program": "dft", "known_error": "On alloys and other crystals with few anions or none in our tests, it missed measured formation enthalpies by 0.05 eV per atom and volumes by 1.5% on average. Its competing phases and elements may have used any of our builds. Put on one zero, their energies agreed within 0.13 meV per atom in nine of ten, but about one magnetic run in fifty ended in another state."}, "notes": ["A learned potential took the relaxation's first steps, and DFT finished it. No distortion of lower symmetry was looked for, except any that an order of spins or orbitals brings, so the crystal may be unstable against one.", "The values with spin–orbit coupling rest on a further run, with no atom moved. All the others leave it out.", "The hull is built from a list of measured and predicted phases of these elements, in the same method. Most of those were relaxed by a learned potential and then loosely by DFT, which in a few left the potential's cell as it was.", "In our tests the cohesive energies of 22 transition metals missed by 0.4 eV per atom on average, and a compound carries its elements' errors in proportion.", "The states at the Fermi level are averaged over about 0.1 eV.", "A label such as Al1 counts that element's sites, in the structure's order.", "The formation energy is relative to bcc Ta, ferromagnetic fcc Ni and fcc Al.", "Our list of phases has no other structure of this formula, so none was compared."], "values": {"formation_energy_eV_per_atom": -0.498, "energy_above_hull_meV_per_atom": 48, "cohesive_energy_eV_per_atom": 4.9, "band_gap_eV": 0.0, "states_at_fermi_level_per_eV_per_atom": 0.29, "unenhanced_sommerfeld_coefficient_mJ_per_K2_per_mol_of_atoms": 0.68, "density_g_per_cm3": 6.55, "volume_Å3_per_atom": 13.73, "magnetic_order": "none", "formation_energy_with_spin_orbit_eV_per_atom": -0.496, "band_gap_with_spin_orbit_eV": 0.0, "states_at_fermi_level_with_spin_orbit_per_eV_per_atom": 0.28, "dimensions_of_bonding": 3, "is_polar": false, "nearest_neighbours_Å": {"Ni–Al": 2.4, "Ta–Al": 2.79}, "neighbours": {"Ta": "12 Al (4 at 2.79 and 8 at 2.86 Å) [cuboctahedron]", "Ni": "8 Al (4 at 2.40 and 4 at 2.52 Å) and 4 Ni at 2.79 Å [distorted cuboctahedron]", "Al1": "4 Ta at 2.79 Å and 8 Al at 2.86 Å [cuboctahedron]", "Al2": "4 Ni (2 at 2.40 and 2 at 2.52 Å), 6 Al (4 at 2.79 and 2 at 2.86 Å) and 2 Ta at 2.86 Å"}, "shortest_distances_of_other_pairs_Å": {"Ta–Ni": 3.45, "Ta–Ta": 3.94}, "lowest_mixture_of_other_formulas": [{"formula": "Ni2Al3", "space_group": "P-3m1", "share_of_atoms": 0.556, "formation_energy_eV_per_atom": -0.64, "structure_is_from": "the Materials Project"}, {"formula": "TaAl3", "space_group": "I4/mmm", "share_of_atoms": 0.278, "formation_energy_eV_per_atom": -0.369, "structure_is_from": "the Materials Project"}, {"formula": "Ta2NiAl3", "space_group": "P6_3/mmc", "share_of_atoms": 0.167, "formation_energy_eV_per_atom": -0.532, "structure_is_from": "Alexandria"}], "energy_above_that_mixture_meV_per_atom": 48}, "structure": {"cell": {"a": 3.94, "c": 14.153}, "sites": [["Ta", "2a", 0, 0, 0], ["Ni", "4e", 0, 0, 0.2435], ["Al", "2b", 0, 0, 0.5], ["Al", "8g", 0, 0.5, 0.146]], "relaxed_in": "r²SCAN", "before_relaxation": {"source": "a calculated one from the Alexandria database", "space_group": "I4/mmm", "cell": {"a": 3.972, "c": 14.266}, "sites": [["Ta", "2a", 0, 0, 0], ["Ni", "4e", 0, 0, 0.2437], ["Al", "2b", 0, 0, 0.5], ["Al", "8g", 0, 0.5, 0.1456]]}}, "notes_on_the_results": {"notes": ["The relaxed crystal is itself among the listed phases, one from Alexandria.", "No lower state came from starting with parallel spins.", "Its electrons could fill whole bands, but these overlap the next by at least 1.77 eV."]}, "run_times": {"relaxation_and_ground_state": ["The learned potential PET-OMat, first guess at the structure, which DFT may not use (8 atoms): 13 s on 4 vCPUs (AMD EPYC).", "r²SCAN single point, 5 runs (8 atoms): from 5 s (400 k-points, light settings) to 9 s (400 k-points, spin-polarised, light settings) on 4 vCPUs (AMD EPYC), summing to 37 s.", "r²SCAN relaxation (8 atoms, 400 k-points, 5 steps): 10 s on 4 vCPUs (AMD EPYC).", "r²SCAN relaxation (8 atoms, 800 k-points, 4 steps): 7 s on 16 vCPUs (AMD EPYC).", "r²SCAN single point with band energies (8 atoms, 400 k-points, bands at 184 k-points): 13 s on 4 vCPUs (AMD EPYC).", "r²SCAN single point with density of states (8 atoms, 243 k-points, 1,944-point k-mesh for the density of states): 9 s on 4 vCPUs (AMD EPYC).", "r²SCAN+SOC single point with density of states (8 atoms, 243 k-points, 1,944-point k-mesh for the density of states): 14 s on 16 vCPUs (AMD EPYC).", "Together these used 11 vCPU-minutes."]}}